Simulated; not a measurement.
{"formula": "HfZrIn2", "space_group": "Cmmm", "property": "electric field gradients and quadrupole couplings", "method": {"name": "r²SCAN", "program": "dft", "known_error": "In our tests on 74 crystals, 83 quadrupole couplings of various elements lay typically 10% from the measured ones, and within 25% four times in five, though small ones can be far off."}, "notes": ["The gradients are for atoms at rest. Vzz is the tensor's principal value of largest size. A coupling is the size of eQVzz/h, for the isotope's tabulated quadrupole moment Q (Stone, IAEA, INDC(NDS)-0833, 2021).", "Spin–orbit coupling is left out, which can move the gradients at and beside Hf and In. In our tests it moved some heavy elements' by next to nothing, and Bi's in Bi₂Se₃ by over half."], "caution": "Some of these results are doubtful; see the notes after them.", "structure": {"cell": {"a": 6.243, "b": 8.874, "c": 3.124}, "sites": [["Hf", "2a", 0, 0, 0], ["Zr", "2b", 0.5, 0, 0], ["In", "4f", 0.25, 0.25, 0.5]], "relaxed_in": "r²SCAN", "starting_structure": "a calculated one from the Alexandria database"}, "values": {"sites": {"Hf": {"Vzz_1e21_V_per_m2": 15.5, "asymmetry": 0.12, "isotope": "177Hf", "quadrupole_coupling_size_MHz": 1260, "highest_NQR_line_MHz": 270}, "Zr": {"Vzz_1e21_V_per_m2": 5.24, "asymmetry": 0.19, "isotope": "91Zr", "quadrupole_coupling_size_MHz": 22.3, "highest_NQR_line_MHz": 6.65}, "In": {"Vzz_1e21_V_per_m2": -14.4, "asymmetry": 0.01, "Vzz_axis": "along b", "isotope": "115In", "quadrupole_coupling_size_MHz": 270, "highest_NQR_line_MHz": 44.9}}}, "ground_state": {"method": "r²SCAN", "program": "dft", "energy_above_hull_meV_per_atom": 3, "magnetic_order": "none"}, "notes_on_the_results": {"notes": ["Among the atoms of In, Vzz lies along 2 different directions.", "By Löwdin's projections, In's p orbital along the axis of Vzz holds 0.96 electrons, and the two across it 0.72 each on average. These counts move charge from anions to cations, so they compare only between sites with like neighbours, and to about 0.03 electron. In our tests such counts followed large changes of a gradient, but not always those of about 10%.", "At Hf and Zr, a coarser mesh of k-points may change the gradient by up to a quarter, or by 0.04 × 10²¹ V/m² where it is small."]}, "run_times": {"this_property": ["r²SCAN single point with electric field gradients, 2 runs (4 atoms): 14 s (4,394 k-points) and 31 s (11,664 k-points) on 16 vCPUs.", "r²SCAN single point (4 atoms, 2,448 k-points): 38 s on 4 vCPUs (AMD EPYC).", "Together these used 15 vCPU-minutes."]}}